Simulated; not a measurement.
{"formula": "Li16Nb2ON8", "space_group": "R-3", "property": "band gap under pressure", "method": {"name": "r²SCAN, from cells of slightly less and more volume with the shape and atoms relaxed, at 0 K", "program": "dft", "known_error": "In our tests of r²SCAN on nine mostly stiff crystals without moments, the gap's dE/d ln V was on average 1.0 eV from the measured one and its dE/dP 7 meV per GPa, though a soft crystal's error per GPa can be many times that."}, "notes": ["The remaining notes are on the crystal's structure and ground state.", "The gap in r²SCAN is typically 20 to 30% too narrow, by our tests."], "caution": "Some of these results are doubtful; see the notes after them.", "values": {"gap_slope_with_pressure_meV_per_GPa": 6.4, "gap_slope_with_log_volume_eV": -0.56, "least_direct_gap_slope_with_log_volume_eV": -0.8, "hydrostatic_bulk_modulus_GPa": 86.6}, "structure": {"cell": {"a": 5.941, "c": 25.288}, "sites": [["Li", "6c", 0, 0, 0.0776], ["Li", "6c", 0, 0, 0.4173], ["Li", "18f", 0.0071, 0.3665, 0.3096], ["Li", "18f", 0.0231, 0.3879, 0.8084], ["Nb", "6c", 0, 0, 0.2495], ["O", "3a", 0, 0, 0], ["N", "6c", 0, 0, 0.3267], ["N", "18f", 0.001, 0.3123, 0.2246]], "relaxed_in": "r²SCAN", "starting_structure": "a calculated one from the Materials Project"}, "ground_state": {"method": "r²SCAN", "program": "dft", "energy_above_hull_meV_per_atom": 0, "band_gap_eV": 3.96, "magnetic_order": "none"}, "notes_on_the_results": {"notes": ["With 2% less and more volume (steps of 0.02 in ln V), and the shape and atoms relaxed, the pressure changes by +1.80 and −1.66 GPa, which is a bulk modulus of 86.6 GPa. Each 1% of volume changes a by 0.32% and c by 0.37%.", "The r²SCAN gap changes by +11 meV when squeezed and by −12 meV when stretched, so dE/d ln V is −0.56 eV and dE/dP is 6.4 meV per GPa.", "The least direct gap changes by +16 meV when squeezed and by −16 meV when stretched, so its dE/d ln V is −0.80 eV and its dE/dP is 9.2 meV per GPa.", "A slope of under 1 eV in the volume is within the method's error, so even its sign is unsure."]}, "run_times": {"this_property": ["r²SCAN relaxation in a fixed cell, 7 runs (27 atoms, 196 k-points): from 8 s (2 steps) to 23 s (6 steps) on 16 vCPUs (AMD EPYC), summing to 97 s.", "r²SCAN single point with band energies, 3 runs (27 atoms, 49 k-points, bands at 39 k-points): 7 to 9 s each on 16 vCPUs (AMD EPYC), summing to 24 s.", "Together these used 32 vCPU-minutes."]}}